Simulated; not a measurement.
{"formula": "Y4ZnSn3", "space_group": "Pmm2", "property": "orbital make-up of the electronic states", "method": {"name": "r²SCAN, with Löwdin's projections of the states", "program": "our DFT code", "known_error": "In our tests on 61 crystals, our DFT code and VASP agreed within 0.05 eV on a centre and 1 point on a share nine times in ten, but another choice of orbitals often changes a share by 10 to 60% of itself, and typically moves a centre by 0.1 eV, or by 0.3 for an early metal's d and 0.7 for a metal's p."}, "notes": ["Our DFT code projects the states on free atoms' orbitals, made orthogonal by Löwdin's method, and our own script averages over energy, so counts and shares are approximate.", "A shell's centre is the mean energy of the middle 80% of its filled states, over all its element's atoms, and its marks are the means around their 10% and 90% points. Its count includes its share of the bonds, so a formally empty shell has one too.", "In our tests against measurement (in arXiv:1505.05245 and arXiv:2007.11150), r²SCAN put the d states of Zn and Cd 1.6 to 3.2 eV too high.", "Energies are from the Fermi level, and states are counted down to −17 eV. A shell may have gaps between its marks, so its centre is a mean and needn't be a level. Weight in a distant band can pull a mark far out, and the centre too.", "Densities of states are of both spins, and are converged to about 5%, except beside narrow peaks and in dips. Those at the Fermi level are averaged over about 0.1 eV, so beside a steep edge they take in its tail.", "The rest of the states lies in shells that aren't named, such as most elements' outer s, or in no orbital, as between the atoms. Most metals' empty p shells aren't projected on, so their neighbours' counts and shares take in part of that weight.", "The d shell of Y is wide enough to take in part of the neighbours' states, so its weight in the filled states and at the Fermi level can be too high.", "These states are calculated without spin–orbit coupling, which would split Sn 5p."], "caution": "The crystal's structure or ground state is in some doubt; see the notes after the results.", "structure": {"cell": {"a": 4.269, "b": 4.437, "c": 11.315}, "sites": [["Y", "1a", 0, 0, 0], ["Y", "1b", 0, 0.5, 0.512], ["Y", "1c", 0.5, 0, 0.2823], ["Y", "1d", 0.5, 0.5, 0.7803], ["Zn", "1a", 0, 0, 0.7247], ["Sn", "1b", 0, 0.5, 0.2385], ["Sn", "1c", 0.5, 0, 0.5669], ["Sn", "1d", 0.5, 0.5, 0.0538]], "relaxed_in": "r²SCAN", "starting_structure": "a guess, made by putting other elements into a known structure and scaling its cell"}, "values": {"filled_shells": {"Y 4d": {"electrons_per_atom": 2.1, "centre_eV": -1.69, "lower_mark_eV": -5.8, "upper_mark_eV": -0.2}, "Zn 3d": {"electrons_per_atom": 9.9, "centre_eV": -7.09, "lower_mark_eV": -7.2, "upper_mark_eV": -6.9}, "Sn 5s": {"electrons_per_atom": 1.3, "centre_eV": -7.65, "lower_mark_eV": -9.3, "upper_mark_eV": -4.7}, "Sn 5p": {"electrons_per_atom": 3.1, "centre_eV": -2.38, "lower_mark_eV": -5.0, "upper_mark_eV": -0.9}}, "states_at_the_fermi_level_per_eV_per_atom": 0.62, "mean_states_per_eV_per_atom_in_ranges_from_the_fermi_level": {"−1.5 to 0 eV": 0.66, "−0.3 to 0 eV": 0.63, "0 to 0.3 eV": 0.58, "0 to 1.5 eV": 0.53}, "shares_at_the_fermi_level_percent": {"Y 4d": 77, "Sn 5p": 13, "the rest": 9}, "states_at_the_fermi_level_per_eV_per_atom_of_its_element": {"Y 4d": 0.96, "Zn 3d": 0.013, "Sn 5s": 0.007, "Sn 5p": 0.22}}, "ground_state": {"method": "r²SCAN", "program": "our DFT code", "energy_above_hull_meV_per_atom": 63, "magnetic_order": "ferromagnetic", "kind_of_order_is_decided_in_this_method": false}, "notes_on_the_results": {"notes": ["Within 1.5 eV of the Fermi level the density of states, per eV and atom and averaged over about 0.1 eV, is highest (0.82) at −1.15 eV. Within 1.5 eV of the Fermi level it is lowest (0.45) at +1.15 eV.", "The remaining notes are on the crystal's structure and ground state.", "The magnetic order is undecided, since a rougher run with opposed spins, which are slight within the atomic spheres, ended near or below parallel spins and wasn't followed up. DFT often gives a metal weak moments that the real one lacks, so this one's may not be real."]}, "run_times": {"this_property": ["Our DFT code, r²SCAN single point with density of states, 2 runs (8 atoms, 1,350-point k-mesh for the density of states, spin-polarised): 94 s (256 k-points) and 3.3 min (780 k-points) on 16 vCPUs (AMD EPYC)."]}}